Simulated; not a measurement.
{"formula": "Mn2Ni9In", "space_group": "P4/mmm", "property": "orbital make-up of the electronic states", "method": {"name": "r²SCAN, with Löwdin's projections of the states", "program": "our DFT code", "known_error": "In our tests on 61 crystals, our DFT code and VASP agreed within 0.05 eV on a centre and 1 point on a share nine times in ten, but another choice of orbitals often changes a share by 10 to 60% of itself, and typically moves a centre by 0.1 eV, or by 0.3 for an early metal's d and 0.7 for a metal's p."}, "notes": ["Our DFT code projects the states on free atoms' orbitals, made orthogonal by Löwdin's method, and our own script averages over energy, so counts and shares are approximate.", "A shell's centre is the mean energy of the middle 80% of its filled states, over all its element's atoms, and its marks are the means around their 10% and 90% points. Its count includes its share of the bonds, so a formally empty shell has one too.", "Energies are from the Fermi level, and states are counted down to −12 eV, or −17 for In 5s and In 5p. A shell may have gaps between its marks, so its centre is a mean and needn't be a level. Weight in a distant band can pull a mark far out, and the centre too.", "Densities of states are of both spins, and are converged to about 5%, except beside narrow peaks and in dips. Those at the Fermi level are averaged over about 0.1 eV, so beside a steep edge they take in its tail.", "The rest of the states lies in shells that aren't named, such as most elements' outer s, or in no orbital, as between the atoms. Most metals' empty p shells aren't projected on, so their neighbours' counts and shares take in part of that weight.", "These states are calculated without spin–orbit coupling, which would split In 5p.", "The remaining notes are on the crystal's structure and ground state.", "r²SCAN can give a metal moments that are too large, or that the real one lacks, and can choose the wrong order."], "caution": "The crystal's structure or ground state is in some doubt; see the notes after the results.", "structure": {"cell": {"a": 3.609, "c": 10.746}, "sites": [["Mn", "2g", 0, 0, 0.3382], ["Ni", "1c", 0.5, 0.5, 0], ["Ni", "2e", 0, 0.5, 0.5], ["Ni", "2h", 0.5, 0.5, 0.3376], ["Ni", "4i", 0, 0.5, 0.1777], ["In", "1a", 0, 0, 0]], "relaxed_in": "r²SCAN", "starting_structure": "a calculated one from the Alexandria database"}, "values": {"filled_shells": {"Mn 3d": {"electrons_per_atom": 5.7, "centre_eV": -2.56, "lower_mark_eV": -4.5, "upper_mark_eV": -0.7}, "Ni 3d": {"electrons_per_atom": 8.8, "centre_eV": -2.0, "lower_mark_eV": -3.8, "upper_mark_eV": -0.7}, "In 5s": {"electrons_per_atom": 1.3, "centre_eV": -6.81, "lower_mark_eV": -9.4, "upper_mark_eV": -2.3}, "In 5p": {"electrons_per_atom": 2.6, "centre_eV": -4.1, "lower_mark_eV": -7.3, "upper_mark_eV": -1.4}}, "states_at_the_fermi_level_per_eV_per_atom": 0.54, "mean_states_per_eV_per_atom_in_ranges_from_the_fermi_level": {"−1.5 to 0 eV": 1.98, "−0.3 to 0 eV": 0.59, "0 to 0.3 eV": 0.56, "0 to 1.5 eV": 0.44}, "shares_at_the_fermi_level_percent": {"Ni 3d": 71, "Mn 3d": 8, "In 5p": 4, "In 5s": 1, "the rest": 16}, "states_at_the_fermi_level_per_eV_per_atom_of_its_element": {"Mn 3d": 0.26, "Ni 3d": 0.51, "In 5s": 0.08, "In 5p": 0.23}}, "ground_state": {"method": "r²SCAN", "program": "our DFT code", "energy_above_hull_meV_per_atom": 32, "magnetic_order": "ferromagnetic", "kind_of_order_is_decided_in_this_method": false}, "notes_on_the_results": {"notes": ["Within 1.5 eV of the Fermi level the density of states, per eV and atom and averaged over about 0.1 eV, is highest (3.21) at −0.90 eV. Within 1.5 eV of the Fermi level it is lowest (0.22) at +0.85 eV.", "The remaining notes are on the crystal's structure and ground state.", "The magnetic order is undecided, since the lowest states are too close to rank with confidence."]}, "run_times": {"this_property": ["Our DFT code, r²SCAN single point with density of states (12 atoms, 400 k-points, 1,944-point k-mesh for the density of states, spin-polarised): 59 s on 16 vCPUs (AMD EPYC)."]}}